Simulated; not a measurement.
{"formula": "TiSn3O8", "space_group": "Immm", "property": "core-level shift in X-ray photoemission", "of": {"line": "Ti 2p", "reference": "titanium, in space group 194"}, "method": {"name": "r²SCAN without spin–orbit coupling, with a core electron taken out of one atom in a supercell of 48 atoms, and the valence electrons relaxed (ΔSCF). Our own script subtracts the reference crystal's result", "program": "VASP 6.6.1, with our DFT code and pydefect 0.10.1 for a charged supercell's images", "known_error": "In our tests on 16 lines of oxides with a gap, 11 shifts were 0.4 to 1.5 eV above the measured ones, by 1.1 on average, and the others, which were Ti's and those of the narrow-gap Bi₂O₂Se, were up to 0.8 below them."}, "notes": ["The hole leaves the supercell charged. The screening part includes a correction of +0.54 eV for its periodic images, with the electrons' permittivity of 4.3 to 5.1 that our DFT code gives in r²SCAN.", "Counted from the valence band's top, as the known error's measurements of such crystals are too, a shift tells as much of that top as of the atom's charge. Counted from the Fermi level, as most spectra are, the line would lie higher by up to that top's real distance from the conduction band. The top is r²SCAN's, whose error differs between kinds of state, so a small shift between two crystals with unlike tops may be the functional's.", "A positive shift is a higher binding energy than the reference's. The initial-state part is from the level's depth in the ground state, and the screening part is positive where the hole is screened less well than in the reference. Satellites, vibrations and surfaces are left out.", "The level's depth is from the crystal's own cell, and the screening part from two runs of the supercell with the same settings, with the hole and without. There the hole's atom is a species of its own, and the others may have softer PAW files.", "The reference was calculated at its measured structure.", "The remaining notes are on the crystal's structure and ground state.", "The gap in r²SCAN is typically 20 to 30% too narrow, by our tests."], "structure": {"cell": {"a": 6.291, "b": 6.669, "c": 6.681}, "sites": [["Ti", "2a", 0, 0, 0], ["Sn", "2b", 0, 0.5, 0.5], ["Sn", "4f", 0.2492, 0.5, 0], ["O", "4g", 0, 0.2997, 0], ["O", "4h", 0, 0.1964, 0.5], ["O", "8m", 0.2392, 0, 0.1906]], "relaxed_in": "r²SCAN", "starting_structure": "an ordered model of a disordered alloy, made by putting other elements into a structure from the Materials Project or the Crystallography Open Database and relaxing it with the learned potential PET-OMat"}, "values": {"binding_energy_from_the_valence_band_top_eV": 456.11, "binding_energy_shift_eV": 2.31, "initial_state_part_eV": 0.49, "screening_part_eV": 1.82, "counted_from": "the valence band's top", "reference_counted_from": "the Fermi level"}, "ground_state": {"method": "r²SCAN", "program": "our DFT code", "energy_above_hull_meV_per_atom": 28, "magnetic_order": "none"}, "run_times": {"this_property": ["Our DFT code, r²SCAN DFPT permittivity and Born charges with their ground state (12 atoms, 5×5×5 k-mesh, further k-points of its own for the field's response): 16 s on 16 vCPUs (AMD EPYC).", "pydefect, image-charge correction: 2 s on 4 vCPUs (AMD EPYC).", "Its runs, timed or not, include those on its reference."]}}